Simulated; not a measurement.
{"formula": "ZnSnO3", "space_group": "Pnma", "property": "phonon spectrum", "method": {"name": "harmonic phonons by finite displacements in r²SCAN", "program": "Our DFT code for the forces and phonopy 4.13 for the interpolation, with our own scripts for the force constants and sums", "known_error": "In our tests of r²SCAN, 11 of 136 crystals with a measured structure had an imaginary mode, and in 7 crystals whose lowest mode was at 20i to 73i cm⁻¹, VASP's lay within 9 cm⁻¹ of it."}, "notes": ["The force constants are from frozen waves at 8 distinct wavevectors, on a superlattice that is at least 10 Å across.", "The LO–TO splitting is from Born charges and ε∞ found by perturbation theory in our DFT code with r²SCAN.", "The optical frequencies at Γ are without the shift of the longitudinal modes.", "The zone's boundary is listed only where a wave doubles the cell.", "The dispersion's lines are in the reciprocal axes of the conventional cell, and run from Γ up to the wave that doubles the primitive cell. A point with * is interpolated, which is least sure for the lowest branches, and can make a real mode imaginary. At ζ = 0 the longitudinal modes have their shift for that direction.", "A negative frequency is an imaginary one.", "Wavevectors q are in the reciprocal axes of the conventional cell.", "The values leave out spin–orbit coupling.", "The remaining notes are on the crystal's structure and ground state.", "The gap of an oxide of Zn, Cd, In or tetravalent Sn in r²SCAN is often half the real one."], "caution": "Some of these results are doubtful; see the notes after them.", "values": {"has_imaginary_modes": true, "most_imaginary_frequency_cm-1": -57, "most_imaginary_at": "Γ", "highest_frequency_cm-1": 736, "optical_frequencies_at_gamma_cm-1": [-57, 91, 107, 115, 119, 128, 132, 144, 147, 149, 161, 169, 170, 171, 192, 194, 198, 210, 220, 248, 255, 257, 258, 261, 288, 294, 297, 298, 299, 312, 319, 388, 409, 415, 421, 442, 448, 449, 450, 479, 479, 506, 513, 514, 532, 533, 550, 565, 572, 581, 621, 624, 638, 664, 681, 699, 706], "highest_longitudinal_frequency_at_gamma_cm-1": 736, "frequencies_at_zone_boundary_cm-1": {"q = (1/2, 0, 0)": [34, 34, 87, 87, 106, 106, 109, 109, 135, 135, 141, 141, 168, 168, 170, 170, 196, 196, 200, 200, 230, 230, 230, 230, 249, 249, 267, 267, 294, 294, 312, 312, 370, 370, 393, 393, 430, 430, 440, 440, 449, 449, 478, 478, 520, 520, 533, 533, 548, 548, 572, 572, 610, 610, 630, 630, 690, 690, 716, 716], "q = (1/2, 0, 1/2)": [60, 60, 99, 99, 110, 110, 121, 121, 124, 124, 131, 131, 138, 138, 154, 154, 176, 176, 198, 198, 232, 232, 236, 236, 249, 249, 275, 275, 307, 307, 332, 332, 356, 356, 391, 391, 431, 431, 438, 438, 469, 469, 474, 474, 493, 493, 549, 549, 556, 556, 564, 564, 628, 628, 646, 646, 681, 681, 694, 694], "q = (0, 1/2, 0)": [62, 62, 74, 74, 107, 107, 119, 119, 123, 123, 134, 134, 169, 169, 172, 172, 184, 184, 201, 201, 210, 210, 238, 238, 274, 274, 280, 280, 292, 292, 304, 304, 307, 307, 398, 398, 447, 447, 458, 458, 460, 460, 480, 480, 508, 508, 528, 528, 556, 556, 570, 570, 627, 627, 636, 636, 670, 670, 705, 705], "q = (0, 0, 1/2)": [74, 74, 91, 91, 100, 100, 104, 104, 114, 114, 138, 138, 173, 173, 178, 178, 204, 204, 205, 205, 213, 213, 231, 231, 239, 239, 272, 272, 280, 280, 285, 285, 363, 363, 414, 414, 414, 414, 444, 444, 467, 467, 469, 469, 510, 510, 552, 552, 557, 557, 576, 576, 592, 592, 601, 601, 700, 700, 721, 721], "q = (0, 1/2, 1/2)": [78, 78, 95, 95, 104, 104, 116, 116, 133, 133, 140, 140, 161, 161, 169, 169, 199, 199, 210, 210, 222, 222, 227, 227, 234, 234, 254, 254, 284, 284, 297, 297, 364, 364, 412, 412, 436, 436, 437, 437, 464, 464, 468, 468, 515, 515, 548, 548, 562, 562, 567, 567, 592, 592, 602, 602, 705, 705, 716, 716], "q = (1/2, 1/2, 0)": [90, 90, 90, 90, 111, 111, 111, 111, 123, 123, 123, 123, 179, 179, 179, 179, 212, 212, 212, 212, 224, 224, 224, 224, 248, 248, 248, 248, 303, 303, 303, 303, 381, 381, 381, 381, 446, 446, 446, 446, 466, 466, 466, 466, 511, 511, 511, 511, 566, 566, 566, 566, 618, 618, 618, 618, 704, 704, 704, 704], "q = (1/2, 1/2, 1/2)": [98, 98, 98, 98, 110, 110, 110, 110, 132, 132, 132, 132, 149, 149, 149, 149, 183, 183, 183, 183, 226, 226, 226, 226, 270, 270, 270, 270, 321, 321, 321, 321, 371, 371, 371, 371, 438, 438, 438, 438, 470, 470, 470, 470, 523, 523, 523, 523, 558, 558, 558, 558, 635, 635, 635, 635, 690, 690, 690, 690]}, "dispersion_cm-1": {"(ζ, 0, 0)": {"ζ = 0": [-57, 0, 0, 0, 105, 107, 115, 119, 128, 132, 144, 147, 149, 161, 169, 170, 175, 192, 194, 198, 213, 220, 248, 255, 257, 258, 261, 288, 294, 298, 299, 304, 312, 388, 409, 415, 418, 421, 442, 448, 450, 466, 479, 479, 506, 513, 514, 532, 533, 550, 565, 572, 595, 621, 624, 664, 681, 699, 706, 727], "ζ = 1/4*": [42, 53, 74, 82, 98, 105, 112, 113, 117, 124, 132, 150, 151, 159, 167, 177, 178, 180, 193, 196, 226, 232, 245, 246, 252, 254, 277, 278, 287, 295, 304, 314, 331, 388, 400, 405, 420, 428, 438, 444, 444, 473, 475, 480, 510, 514, 528, 537, 539, 565, 571, 573, 575, 589, 651, 666, 668, 698, 709, 724], "ζ = 1/2": [34, 34, 87, 87, 106, 106, 109, 109, 135, 135, 141, 141, 168, 168, 170, 170, 196, 196, 200, 200, 230, 230, 230, 230, 249, 249, 267, 267, 294, 294, 312, 312, 370, 370, 393, 393, 430, 430, 440, 440, 449, 449, 478, 478, 520, 520, 533, 533, 548, 548, 572, 572, 610, 610, 630, 630, 690, 690, 716, 716]}, "(0, ζ, 0)": {"ζ = 0": [0, 0, 0, 85, 91, 107, 115, 119, 128, 132, 144, 149, 161, 162, 169, 170, 171, 192, 194, 210, 220, 240, 248, 255, 257, 261, 262, 288, 294, 297, 298, 299, 312, 319, 388, 409, 415, 442, 448, 449, 450, 479, 479, 506, 513, 514, 532, 533, 542, 550, 565, 581, 620, 624, 638, 641, 664, 681, 699, 706], "ζ = 1/4*": [33, 39, 67, 80, 95, 100, 112, 122, 128, 133, 136, 152, 156, 164, 170, 173, 181, 187, 195, 207, 209, 235, 239, 245, 265, 267, 270, 293, 293, 295, 295, 300, 309, 316, 391, 405, 428, 448, 449, 450, 453, 477, 486, 490, 501, 518, 526, 539, 543, 557, 563, 578, 622, 626, 637, 640, 665, 677, 702, 706], "ζ = 1/2": [62, 62, 74, 74, 107, 107, 119, 119, 123, 123, 134, 134, 169, 169, 172, 172, 184, 184, 201, 201, 210, 210, 238, 238, 274, 274, 280, 280, 292, 292, 304, 304, 307, 307, 398, 398, 447, 447, 458, 458, 460, 460, 480, 480, 508, 508, 528, 528, 556, 556, 570, 570, 627, 627, 636, 636, 670, 670, 705, 705]}, "(0, 0, ζ)": {"ζ = 0": [-57, 0, 0, 0, 91, 107, 119, 120, 128, 132, 144, 147, 149, 161, 169, 171, 179, 192, 194, 198, 210, 227, 255, 257, 258, 261, 279, 288, 294, 297, 299, 306, 312, 319, 388, 415, 421, 431, 442, 448, 449, 479, 479, 503, 506, 513, 514, 533, 550, 565, 572, 581, 585, 621, 624, 638, 664, 699, 706, 736], "ζ = 1/4*": [28, 53, 54, 96, 100, 101, 112, 113, 124, 130, 131, 132, 152, 160, 167, 170, 194, 195, 195, 201, 217, 230, 245, 248, 256, 261, 270, 275, 276, 289, 291, 292, 345, 349, 397, 414, 418, 422, 447, 448, 451, 472, 484, 488, 499, 518, 519, 540, 564, 566, 569, 580, 589, 598, 611, 626, 686, 701, 710, 732], "ζ = 1/2": [74, 74, 91, 91, 100, 100, 104, 104, 114, 114, 138, 138, 173, 173, 178, 178, 204, 204, 205, 205, 213, 213, 231, 231, 239, 239, 272, 272, 280, 280, 285, 285, 363, 363, 414, 414, 414, 414, 444, 444, 467, 467, 469, 469, 510, 510, 552, 552, 557, 557, 576, 576, 592, 592, 601, 601, 700, 700, 721, 721]}}, "density_of_states": {"bin_width_cm-1": 40, "percent_of_modes": [0, 3, 10, 10, 8, 8, 8, 6, 2, 4, 4, 9, 4, 6, 6, 3, 2, 6, 0], "percent_imaginary": "<0.1"}, "mean_frequency_cm-1": null, "zero_point_energy_meV_per_atom": null, "vibrational_entropy_J_per_K_mol_atoms": null, "isochoric_heat_capacity_J_per_K_mol_atoms": null}, "structure": {"cell": {"a": 5.323, "b": 7.809, "c": 5.292}, "sites": [["Zn", "4c", 0.0293, 0.25, 0.4927], ["Sn", "4a", 0, 0, 0], ["O", "4c", 0.4077, 0.25, 0.3735], ["O", "8d", 0.1727, 0.5701, 0.3317]], "relaxed_in": "r²SCAN", "starting_structure": "a calculated one from the Open Quantum Materials Database"}, "ground_state": {"method": "r²SCAN", "program": "our DFT code", "energy_above_hull_meV_per_atom": 73, "magnetic_order": "none"}, "notes_on_the_results": {"notes": ["There are imaginary modes at 1 of the 8 wavevectors that were calculated. The lowest calculated mode is 57i cm⁻¹ at Γ. It has 65% of its kinetic energy on O, 19% on Sn and 16% on Zn. O moves furthest. So the crystal would distort at 0 K, unless zero-point motion prevents it. Heat can make such a structure stable, which harmonic phonons can't show.", "The sums over the modes don't count as values, since they need every mode to be real. With every imaginary mode taken as a real one of the same size, the sums over the zone give a mean frequency of 344 cm⁻¹, a zero-point energy of 63.9 meV per atom, and at 298 K an entropy of 20.4 and a heat capacity of 19.4 J/(K·mol of atoms).", "The remaining notes are on the crystal's structure and ground state.", "Another structure of this formula, one from the Materials Project in space group R3c, lies 41 meV per atom below the crystal."]}, "run_times": {"this_property": ["Our DFT code, r²SCAN single point (20 atoms, 128 k-points): 27 s on 4 vCPUs (AMD EPYC).", "Our DFT code, r²SCAN single point, 80 runs: from 9 s (20 atoms, 128 k-points) to 38 s (40 atoms, 64 k-points) on 16 vCPUs, summing to 32 min.", "Our DFT code, r²SCAN DFPT permittivity and Born charges with their ground state (20 atoms, 72 k-points, further k-points of its own for the field's response): 49 s on 16 vCPUs (AMD EPYC).", "phonopy, phonon spectrum and thermal properties from given force constants (20 atoms): 4 s on 4 vCPUs (AMD EPYC).", "phonopy, phonon density of states from given force constants (20 atoms): 2 s on 4 vCPUs (AMD EPYC).", "phonopy, phonon dispersion from given force constants (20 atoms): 1 s on 4 vCPUs (AMD EPYC).", "Together these used 8.8 vCPU-hours."]}}